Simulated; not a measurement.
{"formula": "BaCoNiAs2", "space_group": "I-4m2", "property": "electric field gradients and quadrupole couplings", "method": {"name": "r²SCAN", "program": "our DFT code", "known_error": "In our tests on 74 crystals, none a known magnet or with a U, 83 quadrupole couplings lay typically 10% from the measured ones, but small ones can be far off, and in four salts with nearly degenerate d orbitals Fe's Mössbauer splittings were mostly 1.6 to 3 times too large."}, "notes": ["The gradients are for atoms at rest. Vzz is the tensor's principal value of largest size. A coupling is the size of eQVzz/h, for the isotope's tabulated quadrupole moment Q (Stone, IAEA, INDC(NDS)-0833, 2021).", "The gradient at Ni is less sure than the known error says. In our repeats of gradients over 0.3 × 10²¹ V/m² that passed our other checks, our DFT code's and VASP's sizes differed by over a quarter at 17 of 48 sites of Ni and 12 of 44 of Ir, against 4% of all others.", "The gradients are those of the magnetic state, whose order, uneven filling of the orbitals or slight distortion can give a site a gradient or an asymmetry that the structure's symmetry forbids. Where it makes a site's atoms differ, the largest is given. An NQR line leaves out the hyperfine field of that order, which would split it.", "The remaining notes are on the crystal's structure and ground state.", "r²SCAN can give a metal moments that are too large, or that the real one lacks, and can choose the wrong order."], "caution": "Some of these results are doubtful; see the notes after them.", "values": {"sites": {"Ba": {"Vzz_1e21_V_per_m2": -6.68, "asymmetry": 0.01, "isotope": "137Ba", "quadrupole_coupling_size_MHz": 38.1, "highest_NQR_line_MHz": 19.0}, "Co": {"Vzz_1e21_V_per_m2": -1.93, "asymmetry": 0.01, "isotope": "59Co", "quadrupole_coupling_size_MHz": 19.6, "highest_NQR_line_MHz": 4.2}, "Ni": {"Vzz_1e21_V_per_m2": -0.79, "asymmetry": 0.04, "isotope": "61Ni", "quadrupole_coupling_size_MHz": 3.09, "highest_NQR_line_MHz": 1.54}, "As": {"Vzz_1e21_V_per_m2": 1.34, "asymmetry": 0.35, "Vzz_axis": "along c", "isotope": "75As", "quadrupole_coupling_size_MHz": 10.1, "highest_NQR_line_MHz": 5.16}}}, "structure": {"cell": {"a": 3.979, "c": 12.597}, "sites": [["Ba", "2a", 0, 0, 0], ["Co", "2c", 0, 0.5, 0.25], ["Ni", "2d", 0, 0.5, 0.75], ["As", "4e", 0, 0, 0.3488]], "relaxed_in": "r²SCAN", "starting_structure": "a calculated one from the Open Quantum Materials Database"}, "ground_state": {"method": "r²SCAN", "program": "our DFT code", "energy_above_hull_meV_per_atom": 0, "magnetic_order": "antiferromagnetic"}, "notes_on_the_results": {"notes": ["By Löwdin's projections, As's p orbital along the axis of Vzz holds 1.28 electrons, and the two across it 1.30 each on average. These counts move charge from anions to cations, so they compare only between sites with like neighbours, and to about 0.03 electron. In our tests an imbalance of under 0.2 electron followed the gradient poorly.", "At Ba, Co and Ni, a coarser mesh of k-points may change the gradient by up to a quarter, or by 0.04 × 10²¹ V/m² where it is small."]}, "run_times": {"this_property": ["Our DFT code, r²SCAN single point with electric field gradients, 2 runs (10 atoms, spin-polarised): 2.0 min (900 k-points) and 4.6 min (2,160 k-points) on 16 vCPUs (AMD EPYC).", "Our DFT code, r²SCAN single point (10 atoms, 512 k-points, spin-polarised): 3.3 min on 16 vCPUs (AMD EPYC).", "Together these used 2.6 vCPU-hours."]}}